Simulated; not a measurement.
{"formula": "ScB2", "space_group": "P6/mmm", "property": "relaxed structure and ground state", "method": {"name": "SCAN", "program": "VASP 6.6.1", "in_general": "The crystal is relaxed with density functional theory in VASP, a plane-wave PAW code, using SCAN, a meta-GGA functional, with spin. DFT starts from a learned potential's guess (PET-MAD or PET-OMat) where that lies near the starting structure, and from the starting structure too where the guess goes far. A few collinear magnetic orders are tried wherever a moment survives, and the relaxation keeps the starting symmetry unless such an order lowers it. All this is at 0 K, for perfectly ordered crystals, without zero-point energy, spin–orbit coupling, a Hubbard U or long-range dispersion forces. VASP gives the energies, forces and stresses, and our own optimiser moves the atoms and the cell, with the stress corrected for the finite cutoff."}, "values": {"volume_Å3_per_atom": 9.99, "density_g_per_cm3": 3.69, "formation_energy_eV_per_atom": -0.881, "band_gap_eV": 0.0, "magnetic_order": "none"}, "structure": {"cell": {"a": 3.135, "c": 3.52}, "sites": [["Sc", "1a", 0, 0, 0], ["B", "2d", "1/3", "2/3", 0.5]], "relaxed_in": "SCAN", "starting_structure": "a measured one from the Crystallography Open Database", "before_relaxation": {"space_group": "P6/mmm", "cell": {"a": 3.15, "c": 3.52}, "sites": [["Sc", "1a", 0, 0, 0], ["B", "2d", "1/3", "2/3", 0.5]]}}, "measured": ["Measured at an unlisted temperature: a = 3.150 Å and c = 3.520 Å (Inorganic Materials (USSR) 3, 1304, 1967; COD 1510831). The relaxed volume is 0.9% smaller."], "notes_on_the_results": {"notes": ["Relaxed ScB₂: space group P6/mmm, 3 atoms in the primitive cell, 9.99 Å³ per atom, 3.69 g/cm³", "Neighbours: Sc has 12 B at 2.52 Å and 8 Sc (6 at 3.13 and 2 at 3.52 Å). B has 3 B at 1.81 Å and 6 Sc at 2.52 Å.", "Formation energy: −0.881 eV per atom, from hcp Sc (space group P6_3/mmc, ferromagnetic in SCAN, unlike the real metal) and α-rhombohedral B (space group R-3m).", "Magnetism: no moments. No lower state came from starting with parallel spins.", "Band gap (SCAN): none, so it is a metal. The density of states at the Fermi level, averaged over about 0.1 eV, is 0.29 per eV per atom."]}, "run_times": {"this_calculation": ["VASP, SCAN single point, 3 runs (3 atoms, light settings): from 23 s (900 k-points) to 42 s (900 k-points, spin-polarised) on 4 vCPUs (AMD EPYC), summing to 93 s.", "The learned potential PET-OMat, finite-difference Hessian to precondition DFT's relaxation, 2 runs (3 atoms): 10 s each on 4 vCPUs.", "VASP, SCAN relaxation, 2 runs (3 atoms, 3 steps): 69 s (900 k-points) and 2.5 min (4,335 k-points) on 4 vCPUs (AMD EPYC).", "VASP, SCAN single point with band energies (3 atoms, 1,617 k-points, bands at 288 k-points): 88 s on 4 vCPUs (AMD EPYC).", "Together these used 28 vCPU-minutes."]}}